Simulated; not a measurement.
{"formula": "C12H23PSe", "space_group": "P-1", "property": "electric field gradients and quadrupole couplings", "method": {"name": "r²SCAN+rVV10", "program": "dft", "known_error": "In our tests on 74 crystals, 83 quadrupole couplings of various elements lay typically 10% from the measured ones, and within 25% four times in five, though small ones can be far off."}, "notes": ["The gradients are for atoms at rest. Vzz is the tensor's principal value of largest size. A coupling is the size of eQVzz/h, for the isotope's tabulated quadrupole moment Q (Stone, IAEA, INDC(NDS)-0833, 2021). A site's number counts its element's sites in the structure's order.", "Our tests had no ²H. Where water or a CH₃, NH₃ or NH₄ group turns, a measured coupling is an average, and can be far smaller.", "The remaining notes are on the crystal's structure and ground state.", "In a crystal of molecules, the gap in r²SCAN+rVV10 was typically 35 to 45% narrower than by G₀W₀ in our tests."], "caution": "Some of these results are doubtful; see the notes after them.", "structure": {"cell": {"a": 6.987, "b": 9.691, "c": 10.469, "alpha": 115.78, "beta": 102.02, "gamma": 92.23}, "sites": [["C", "2i", 0.0357, 0.4232, 0.2792], ["C", "2i", 0.0566, 0.5279, 0.8382], ["C", "2i", 0.0574, 0.7343, 0.7427], ["C", "2i", 0.2094, 0.957, 0.3454], ["C", "2i", 0.2286, 0.917, 0.4727], ["C", "2i", 0.2612, 0.8728, 0.0911], ["C", "2i", 0.2838, 0.549, 0.8837], ["C", "2i", 0.2853, 0.7671, 0.7844], ["C", "2i", 0.3004, 0.8458, 0.2266], ["C", "2i", 0.3526, 0.4874, 0.6298], ["C", "2i", 0.3818, 0.4516, 0.7611], ["C", "2i", 0.3842, 0.6598, 0.6674], ["H", "2i", 0.0045, 0.4049, 0.7992], ["H", "2i", 0.0016, 0.5904, 0.9357], ["H", "2i", 0.0026, 0.8273, 0.8257], ["H", "2i", 0.0055, 0.7452, 0.6416], ["H", "2i", 0.0325, 0.513, 0.3871], ["H", "2i", 0.0531, 0.9544, 0.2978], ["H", "2i", 0.1022, 0.8525, 0.0412], ["H", "2i", 0.1362, 0.807, 0.4384], ["H", "2i", 0.1923, 0.4184, 0.2805], ["H", "2i", 0.1842, 1.0055, 0.5652], ["H", "2i", 0.206, 0.434, 0.5572], ["H", "2i", 0.2404, 0.7264, 0.1958], ["H", "2i", 0.2814, 0.0758, 0.3846], ["H", "2i", 0.3145, 0.9925, 0.1182], ["H", "2i", 0.3264, 0.5149, 0.9713], ["H", "2i", 0.3276, 0.887, 0.8068], ["H", "2i", 0.3261, 0.3295, 0.7233], ["H", "2i", 0.3292, 0.6725, 0.5678], ["H", "2i", 0.3814, 0.9044, 0.5126], ["H", "2i", 0.46, 0.8579, 0.2704], ["H", "2i", 0.4559, 0.4294, 0.5655], ["H", "2i", 0.457, 0.2968, 0.295], ["H", "2i", 0.4596, 0.5325, 0.1897], ["P", "2i", 0.3835, 0.752, 0.9531], ["Se", "2i", 0.3026, 0.2, 0.9671]], "relaxed_in": "r²SCAN+rVV10", "starting_structure": "a measured one from the Crystallography Open Database"}, "values": {"sites": {"C1": {"Vzz_1e21_V_per_m2": -0.68, "asymmetry": 0.63}, "C2": {"Vzz_1e21_V_per_m2": 0.81, "asymmetry": 0.95}, "C3": {"Vzz_1e21_V_per_m2": 0.82, "asymmetry": 0.93}, "C4": {"Vzz_1e21_V_per_m2": -0.55, "asymmetry": 0.55}, "C5": {"Vzz_1e21_V_per_m2": 0.44, "asymmetry": 0.55}, "C6": {"Vzz_1e21_V_per_m2": 0.9, "asymmetry": 0.58}, "C7": {"Vzz_1e21_V_per_m2": -0.77, "asymmetry": 0.69}, "C8": {"Vzz_1e21_V_per_m2": -1.02, "asymmetry": 0.61}, "C9": {"Vzz_1e21_V_per_m2": 0.86, "asymmetry": 0.79}, "C10": {"Vzz_1e21_V_per_m2": -0.64, "asymmetry": 0.67}, "C11": {"Vzz_1e21_V_per_m2": 0.88, "asymmetry": 0.83}, "C12": {"Vzz_1e21_V_per_m2": 0.75, "asymmetry": 0.98}, "H1": {"Vzz_1e21_V_per_m2": 2.73, "asymmetry": 0.02, "Vzz_axis": "towards a neighbouring C", "isotope": "2H", "quadrupole_coupling_size_MHz": 0.189, "highest_NQR_line_MHz": 0.142}, "H2": {"Vzz_1e21_V_per_m2": 2.68, "asymmetry": 0.02, "Vzz_axis": "towards a neighbouring C", "isotope": "2H", "quadrupole_coupling_size_MHz": 0.185, "highest_NQR_line_MHz": 0.14}, "H3": {"Vzz_1e21_V_per_m2": 2.71, "asymmetry": 0.02, "Vzz_axis": "towards a neighbouring C", "isotope": "2H", "quadrupole_coupling_size_MHz": 0.187, "highest_NQR_line_MHz": 0.141}, "H4": {"Vzz_1e21_V_per_m2": 2.72, "asymmetry": 0.03, "Vzz_axis": "towards a neighbouring C", "isotope": "2H", "quadrupole_coupling_size_MHz": 0.188, "highest_NQR_line_MHz": 0.142}, "H5": {"Vzz_1e21_V_per_m2": 2.8, "asymmetry": 0.02, "Vzz_axis": "towards a neighbouring C", "isotope": "2H", "quadrupole_coupling_size_MHz": 0.194, "highest_NQR_line_MHz": 0.146}, "H6": {"Vzz_1e21_V_per_m2": 2.68, "asymmetry": 0.03, "Vzz_axis": "towards a neighbouring C", "isotope": "2H", "quadrupole_coupling_size_MHz": 0.185, "highest_NQR_line_MHz": 0.14}, "H7": {"Vzz_1e21_V_per_m2": 2.71, "asymmetry": 0.03, "Vzz_axis": "towards a neighbouring C", "isotope": "2H", "quadrupole_coupling_size_MHz": 0.187, "highest_NQR_line_MHz": 0.142}, "H8": {"Vzz_1e21_V_per_m2": 2.8, "asymmetry": 0.03, "Vzz_axis": "towards a neighbouring C", "isotope": "2H", "quadrupole_coupling_size_MHz": 0.193, "highest_NQR_line_MHz": 0.146}, "H9": {"Vzz_1e21_V_per_m2": 2.73, "asymmetry": 0.03, "Vzz_axis": "along a (towards a neighbouring C)", "isotope": "2H", "quadrupole_coupling_size_MHz": 0.189, "highest_NQR_line_MHz": 0.143}, "H10": {"Vzz_1e21_V_per_m2": 2.8, "asymmetry": 0.02, "Vzz_axis": "towards a neighbouring C", "isotope": "2H", "quadrupole_coupling_size_MHz": 0.194, "highest_NQR_line_MHz": 0.146}, "H11": {"Vzz_1e21_V_per_m2": 2.83, "asymmetry": 0.02, "Vzz_axis": "towards a neighbouring C", "isotope": "2H", "quadrupole_coupling_size_MHz": 0.196, "highest_NQR_line_MHz": 0.148}, "H12": {"Vzz_1e21_V_per_m2": 2.72, "asymmetry": 0.04, "Vzz_axis": "towards a neighbouring C", "isotope": "2H", "quadrupole_coupling_size_MHz": 0.188, "highest_NQR_line_MHz": 0.143}, "H13": {"Vzz_1e21_V_per_m2": 2.72, "asymmetry": 0.02, "Vzz_axis": "towards a neighbouring C", "isotope": "2H", "quadrupole_coupling_size_MHz": 0.188, "highest_NQR_line_MHz": 0.142}, "H14": {"Vzz_1e21_V_per_m2": 2.67, "asymmetry": 0.02, "Vzz_axis": "towards a neighbouring C", "isotope": "2H", "quadrupole_coupling_size_MHz": 0.185, "highest_NQR_line_MHz": 0.14}, "H15": {"Vzz_1e21_V_per_m2": 2.68, "asymmetry": 0.03, "Vzz_axis": "towards a neighbouring C", "isotope": "2H", "quadrupole_coupling_size_MHz": 0.185, "highest_NQR_line_MHz": 0.141}, "H16": {"Vzz_1e21_V_per_m2": 2.59, "asymmetry": 0.02, "Vzz_axis": "towards a neighbouring C", "isotope": "2H", "quadrupole_coupling_size_MHz": 0.179, "highest_NQR_line_MHz": 0.135}, "H17": {"Vzz_1e21_V_per_m2": 2.71, "asymmetry": 0.02, "Vzz_axis": "towards a neighbouring C", "isotope": "2H", "quadrupole_coupling_size_MHz": 0.187, "highest_NQR_line_MHz": 0.142}, "H18": {"Vzz_1e21_V_per_m2": 2.73, "asymmetry": 0.03, "Vzz_axis": "towards a neighbouring C", "isotope": "2H", "quadrupole_coupling_size_MHz": 0.189, "highest_NQR_line_MHz": 0.143}, "H19": {"Vzz_1e21_V_per_m2": 2.8, "asymmetry": 0.02, "Vzz_axis": "towards a neighbouring C", "isotope": "2H", "quadrupole_coupling_size_MHz": 0.193, "highest_NQR_line_MHz": 0.146}, "H20": {"Vzz_1e21_V_per_m2": 2.7, "asymmetry": 0.02, "Vzz_axis": "towards a neighbouring C", "isotope": "2H", "quadrupole_coupling_size_MHz": 0.187, "highest_NQR_line_MHz": 0.141}, "H21": {"Vzz_1e21_V_per_m2": 2.76, "asymmetry": 0.02, "Vzz_axis": "towards a neighbouring C", "isotope": "2H", "quadrupole_coupling_size_MHz": 0.191, "highest_NQR_line_MHz": 0.144}, "H22": {"Vzz_1e21_V_per_m2": 2.69, "asymmetry": 0.04, "Vzz_axis": "towards a neighbouring C", "isotope": "2H", "quadrupole_coupling_size_MHz": 0.186, "highest_NQR_line_MHz": 0.141}, "H23": {"Vzz_1e21_V_per_m2": 2.71, "asymmetry": 0.04, "Vzz_axis": "towards a neighbouring C", "isotope": "2H", "quadrupole_coupling_size_MHz": 0.187, "highest_NQR_line_MHz": 0.143}, "P": {"Vzz_1e21_V_per_m2": 1.79, "asymmetry": 0.49}, "Se": {"Vzz_1e21_V_per_m2": 49.3, "asymmetry": 0.07}}}, "ground_state": {"method": "r²SCAN+rVV10", "program": "dft", "energy_above_hull_meV_per_atom": 41, "magnetic_order": "none"}, "notes_on_the_results": {"notes": ["Where the asymmetry is near 1, Vzz's sign and axis say little."]}, "run_times": {"this_property": ["r²SCAN+rVV10 single point with electric field gradients (74 atoms, 80 k-points): 23 s on 16 vCPUs (Intel Xeon)."]}}